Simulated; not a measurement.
{"formula": "NaPbAcCl6", "space_group": "P4_2nm", "property": "Bader charges", "method": {"name": "r²SCAN+rVV10, with Bader's analysis of the density", "program": "our DFT code", "known_error": "In our tests on over 100 crystals, our DFT code's and VASP's mean charges of an element differed by 0.01 e in the median, and by about 0.3 e at most, in perchlorates, where our DFT code's match a calculation with all the electrons."}, "notes": ["A Bader charge is not an oxidation state: in a salt it's usually smaller, and in an alloy it also counts how the atoms share the space.", "Our own script averages the atoms' charges, and gives any maximum of the density on a bond between two like atoms of a non-metal or metalloid to those atoms.", "The values leave out spin–orbit coupling.", "The remaining notes are on the crystal's structure and ground state.", "Without spin–orbit coupling, the gap in r²SCAN+rVV10 of a halide of Tl or Pb is typically about 10% too narrow.", "With spin–orbit coupling a gap in r²SCAN+rVV10 is usually too narrow, so it needn't be nearer the real one than the gap without."], "values": {"mean_charges_e": {"Na": 0.89, "Pb": 1.36, "Ac": 2.28, "Cl": -0.75}, "mean_basin_volumes_Å3": {"Na": 9.3, "Pb": 24.4, "Ac": 25.0, "Cl": 37.2}}, "structure": {"cell": {"a": 6.617, "c": 13.128}, "sites": [["Na", "2a", 0, 0, 0], ["Pb", "2a", 0, 0, 0.3343], ["Ac", "2a", 0, 0, 0.6668], ["Cl", "4c", 0.1939, 0.1939, 0.8381], ["Cl", "4c", 0.1926, 0.1926, 0.1619], ["Cl", "4c", 0.2021, 0.2021, 0.5006]], "relaxed_in": "r²SCAN+rVV10", "starting_structure": "a calculated one from the Alexandria database"}, "ground_state": {"method": "r²SCAN+rVV10", "program": "our DFT code", "energy_above_hull_meV_per_atom": 109, "magnetic_order": "none"}, "run_times": {"this_property": ["Our DFT code, r²SCAN+rVV10 single point with Bader charges (18 atoms, 64 k-points): 89 s on 4 vCPUs (Intel Xeon)."]}}